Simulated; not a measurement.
{"formula": "DyPdBi", "space_group": "F-43m", "property": "self-trapping of a carrier as a small polaron", "of": {"carrier": "electron"}, "method": {"name": "r²SCAN supercell at one k-point, searched from several distortions in PBEsol, with the carrier's self-interaction avoided by taking its energy from an orbital of the distorted, neutral cell and its forces from a run with a twentieth of it", "program": "VASP 6.6.1, with our DFT code for the permittivities", "known_error": "In 34 cases in oxides and halides, of which only three were free holes, it agreed with measurement on whether a carrier traps itself."}, "notes": ["A starting distortion around a single atom was calculated for Dy and Pd, and for no other element. The 4f shell of Dy is frozen, so the electron can't go into it here. If it does in the real crystal, it is trapped more deeply.", "The values leave out spin–orbit coupling.", "The remaining notes are on the crystal's structure and ground state.", "Dy is calculated as trivalent, with its 4f electrons held in the core, so their moment and levels are left out. Its PAW file is pslibrary's, regenerated with an added f projector that was set by agreement with VASP.", "Without spin–orbit coupling, the gap in r²SCAN of a compound of Pb, Bi or Po can be far wider than the real one, as it is in PbTe and Bi₂Te₃.", "The ground state's values with spin–orbit coupling are our DFT code's without it, plus the changes that VASP finds in r²SCAN, since our DFT code can't add it with our PAW files that hold 4f electrons in the core."], "values": {"trapping_energy_eV": 0.0}, "structure": {"cell": {"a": 6.668}, "sites": [["Dy", "4a", 0, 0, 0], ["Pd", "4c", 0.25, 0.25, 0.25], ["Bi", "4b", 0.5, 0.5, 0.5]], "relaxed_in": "r²SCAN", "starting_structure": "a calculated one from the Materials Project"}, "ground_state": {"method": "r²SCAN", "program": "our DFT code", "energy_above_hull_meV_per_atom": 0, "magnetic_order_without_4f_moments": "none"}, "notes_on_the_results": {"notes": ["The supercell has 48 atoms, and its images lie 11.5 Å apart. In that cell, at one mean-value k-point, away from Γ, VASP relaxed two starting distortions with PBEsol, in which none bound the electron, and then the likeliest of them with r²SCAN. In r²SCAN, at that k-point, the undistorted cell's lowest empty orbital is 45% on Pd, 42% on Dy and 13% on Bi, counting only what lies within spheres about the atoms, which would miss much of it if it is s-like.", "No self-trapped electron was found. From the likeliest starting structure it spread too far to count as localised in both functionals, even when the forces that it exerts on the atoms were artificially increased. So the trapping energy is given as 0. A large polaron, wider than the cell, isn't ruled out."]}, "run_times": {"this_property": ["Our DFT code, r²SCAN single point, 2 runs (3 atoms): 4 s (5×5×5 k-mesh) and 13 s (14×14×14 k-mesh) on 4 vCPUs (AMD EPYC).", "Our DFT code, r²SCAN DFPT permittivity and Born charges with their ground state (3 atoms, 5×5×5 k-mesh): 43 s on 4 vCPUs (AMD EPYC).", "Our DFT code, r²SCAN DFPT Γ-point phonons with their ground state (3 atoms, 5×5×5 k-mesh): 58 s on 4 vCPUs (AMD EPYC)."]}}